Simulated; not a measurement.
{"formula": "Ba2Hf3Se8", "space_group": "C2/m", "property": "refractive index and optical absorption", "method": {"name": "r²SCAN+rVV10 by independent particles, moved to HSE06's gap, without excitons, local fields, phonons or spin–orbit coupling", "program": "dft", "known_error": "In our tests on 54 crystals with direct gaps over 1.2 eV, it missed the refractive index measured below the gap by 3% on average, while Abbe numbers were about a quarter too high, and absorption near the edge was often only half the measured."}, "notes": ["The onsets share the error of HSE06's gap. In our tests on 150 semiconductors to which it gave 1 to 4 eV, HSE06 missed the measured gap by 0.3 eV on average, and was up to about 1 eV too narrow in ionic ones.", "The remaining notes are on the crystal's structure and ground state.", "The gap in r²SCAN+rVV10 is typically 20 to 30% too narrow, by our tests.", "With spin–orbit coupling a gap in r²SCAN+rVV10 is usually too narrow, so it needn't be nearer the real one than the gap without."], "caution": "Some of these results are doubtful; see the notes after them.", "structure": {"cell": {"a": 15.482, "b": 7.836, "c": 6.819, "beta": 107.66}, "sites": [["Ba", "4i", 0.2588, 0, 0.8266], ["Hf", "2a", 0, 0, 0], ["Hf", "4h", 0, 0.2612, 0.5], ["Se", "4i", 0.1001, 0, 0.3955], ["Se", "4i", 0.3896, 0, 0.5417], ["Se", "8j", 0.0988, 0.238, 0.8941]], "relaxed_in": "r²SCAN+rVV10", "starting_structure": "a calculated one from the Alexandria database"}, "values": {"refractive_index_at_long_wavelengths": 2.61, "electronic_permittivity": 6.79, "refractive_index_at_589_nm": 3.01, "refractive_index_at_589_nm_by_polarisation": {"nearly perpendicular to the bc plane": 2.78, "at 5° from c": 2.99, "along b": 3.23}, "birefringence_at_long_wavelengths": 0.138, "birefringence_at_589_nm": 0.447, "abbe_number": null, "onset_of_direct_absorption_at_1_per_μm_eV": 2.16, "onset_above_band_gap_eV": 0.09, "onset_of_direct_absorption_at_10_per_μm_eV": 2.81, "direct_absorption_at_589_nm_per_μm": 0.39, "efficiency_of_an_ideal_solar_cell_0.5_μm_thick_by_direct_absorption_percent": 18.7}, "ground_state": {"method": "r²SCAN+rVV10", "program": "dft", "energy_above_hull_meV_per_atom": 75, "magnetic_order": "none"}, "notes_on_the_results": {"notes": ["Every transition is moved up by 0.46 eV, which makes the least direct gap 2.08 eV, as in HSE06. That is also its band gap, to within 0.02 eV.", "The transition across r²SCAN+rVV10's least direct gap, at Γ, is weak: its Kane energy 2|p|²/m is 0.26 eV, as a mean over polarisations. The first transition at that point whose mean Kane energy is 1 eV or more lies 0.82 eV higher.", "Some polarisation reaches 1 per μm at 2.10 eV, and at 2.43 eV all of them do, a spread of 0.33 eV. The first polarisation lies along b and the last at 45° from a, 90° apart.", "Up to 9 eV, the mean ε₂, smoothed by 0.1 eV, has peaks of 8.1 at 3.7 eV and 8.1 at 6.7 eV.", "Light of 589 nm lies above the direct gap, so the index there is the real part of a complex one, which we haven't tested and which can change fast with the wavelength. The mean index rises by 0.2643 from 656 to 486 nm, for an Abbe number of 7.6, which doesn't count, since the crystal absorbs at or near those wavelengths.", "Sunlight (AM1.5G) offers 13.0 mA/cm² above the band gap of 2.07 eV, of which a film 500 nm thick on a mirror, with no reflection at its front, absorbs 11.5. With only the radiative loss of a perfect absorber with that gap, a film's efficiency would be 18.7%.", "Spin–orbit coupling, which is left out, narrows the least direct gap by 0.11 eV, and may move the onsets by as much."]}, "run_times": {"this_property": ["HSE06 single point with band energies (13 atoms, 30 k-points, bands at 8 k-points): 45 s on 16 vCPUs (AMD EPYC).", "r²SCAN+rVV10 single point with independent-particle optics (13 atoms, 48 k-points, 24-point k-mesh for the optics, 208 bands, k·p interpolation between the k-points): 2.4 min on 4 vCPUs (AMD EPYC).", "r²SCAN+rVV10 single point with independent-particle optics (13 atoms, 48 k-points, 1 k-point for the optics, 50 empty bands): 73 s on 4 vCPUs (AMD EPYC).", "Together these used 26 vCPU-minutes."]}}